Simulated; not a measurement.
{"formula": "RbGaO2", "space_group": "I-42d", "property": "refractive index and optical absorption", "method": {"name": "r²SCAN by independent particles, moved to HSE06's gap, without excitons, local fields, phonons or spin–orbit coupling", "program": "dft", "known_error": "In our tests on 54 crystals with direct gaps over 1.2 eV, it missed the refractive index measured below the gap by 3% on average, while Abbe numbers were about a quarter too high, and absorption near the edge was often only half the measured."}, "notes": ["The remaining notes are on the crystal's structure and ground state.", "The gap in r²SCAN is typically 20 to 30% too narrow, by our tests."], "values": {"refractive_index_at_long_wavelengths": 1.71, "electronic_permittivity": 2.93, "refractive_index_at_589_nm": 1.73, "refractive_index_at_589_nm_by_polarisation": {"across c": 1.74, "along c": 1.72}, "birefringence_at_long_wavelengths": 0.025, "birefringence_at_589_nm": 0.026, "abbe_number": 42, "onset_of_direct_absorption_at_1_per_μm_eV": 4.9, "onset_above_band_gap_eV": 0.06, "onset_of_direct_absorption_at_10_per_μm_eV": 5.52, "direct_absorption_at_589_nm_per_μm": 0, "efficiency_of_an_ideal_solar_cell_0.5_μm_thick_by_direct_absorption_percent": 0.0}, "structure": {"cell": {"a": 5.779, "c": 7.777}, "sites": [["Rb", "4a", 0, 0, 0], ["Ga", "4b", 0, 0, 0.5], ["O", "8d", 0.3935, 0.25, 0.125]], "relaxed_in": "r²SCAN", "starting_structure": "a calculated one from the Open Quantum Materials Database"}, "ground_state": {"method": "r²SCAN", "program": "dft", "energy_above_hull_meV_per_atom": 0, "magnetic_order": "none"}, "notes_on_the_results": {"notes": ["Every transition is moved up by 1.02 eV, which makes the least direct gap 4.88 eV, as in HSE06. The band gap in HSE06 is 4.84 eV, and without phonons nothing is absorbed between the two.", "The transition across r²SCAN's least direct gap, at Γ, is allowed: its Kane energy 2|p|²/m is 3.65 eV, as a mean over polarisations (2.0 across c and 7.0 along c). That is summed over the 3 transitions within about 0.03 eV of the lowest.", "The polarisations' onsets lie close together: their spread, from where one reaches 1 per μm to where all do, is 0.06 eV.", "Up to 12 eV, the mean ε₂, smoothed by 0.1 eV, has peaks of 2.2 at 7.4 eV, 2.8 at 9.3 eV and 2.5 at 11.7 eV.", "The onsets share the error of HSE06's gap. In our tests on crystals other than halides to which it gave 4 to 6 eV, HSE06 missed 14 measured band gaps by 0.4 eV on average, nearly always too narrow, and 28 edges of absorption by as much, either way."]}, "run_times": {"this_property": ["HSE06 single point with band energies (8 atoms, 75 k-points, bands at 6 k-points): 14 s on 16 vCPUs (Intel Xeon).", "r²SCAN single point with independent-particle optics (8 atoms, 5×5×5 k-mesh, 62 bands, k·p interpolation between the k-points): 22 s on 4 vCPUs (Intel Xeon).", "r²SCAN single point with independent-particle optics (8 atoms, 5×5×5 k-mesh, 1 k-point for the optics, 16 empty bands): 8 s on 4 vCPUs (Intel Xeon).", "Together these used 5.7 vCPU-minutes."]}}